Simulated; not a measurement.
{"formula": "C5H3N3OS", "space_group": "C2/c", "property": "effective masses", "method": {"name": "r²SCAN+rVV10 without spin–orbit coupling or phonons, as the bare bands' conductivity masses, averaged over each edge's carriers at 300 K", "program": "The DFT code and BoltzTraP2 26.3.1", "known_error": "We have no test on crystals of molecules, whose masses depend strongly on the functional, and whose real carriers often hop as small polarons."}, "notes": ["A carrier's mass is the harmonic mean over directions.", "The distance to the next band is the least at one k-point, among the states within 0.1 eV of the edge.", "Coordinates of k are in the reciprocal axes of the conventional cell.", "The remaining notes are on the crystal's structure and ground state.", "In a crystal of molecules, the gap in r²SCAN+rVV10 was typically 35 to 45% narrower than by G₀W₀ in our tests."], "values": {"electron_mass_mₑ": 1.9, "electron_masses_by_direction_mₑ": {"at 10° from [10−1]": 1.3, "along b": 1.8, "at 25° from the normal to the bc plane": 3.2}, "electron_density_of_states_mass_mₑ": 1.8, "effective_density_of_conduction_states_at_300_K_per_cm3": 6.2e+19, "conduction_bottom_at": "zone-boundary point k = (1, 0, 0)", "distance_to_the_next_conduction_band_eV": 0.0, "hole_mass_mₑ": 2.0, "hole_masses_by_direction_mₑ": {"at 3° from the normal to the ab plane": 1.2, "at 3° from a": 2.1, "along b": 7.9}, "hole_density_of_states_mass_mₑ": 2.4, "effective_density_of_valence_states_at_300_K_per_cm3": 9.4e+19, "valence_top_at": "Γ", "distance_to_the_next_valence_band_eV": 0.09}, "structure": {"cell": {"a": 12.229, "b": 6.141, "c": 16.308, "beta": 95.8}, "sites": [["C", "8f", 0.1239, 0.1042, 0.0033], ["C", "8f", 0.1329, 0.0318, 0.9199], ["C", "8f", 0.1375, 0.0055, 0.27], ["C", "8f", 0.1477, 0.1811, 0.3961], ["C", "8f", 0.1499, 0.2018, 0.3106], ["H", "8f", 0.1353, 0.0244, 0.7045], ["H", "8f", 0.1564, 0.3148, 0.4395], ["H", "8f", 0.16, 0.3543, 0.2794], ["O", "8f", 0.1304, 0.0138, 0.5636], ["N", "8f", 0.0965, 0.4899, 0.1386], ["N", "8f", 0.1013, 0.4072, 0.0776], ["N", "8f", 0.1054, 0.334, 0.0072], ["S", "8f", 0.1232, 0.2046, 0.836]], "relaxed_in": "r²SCAN+rVV10", "starting_structure": "a measured one from the Crystallography Open Database"}, "ground_state": {"method": "r²SCAN+rVV10", "program": "dft", "energy_above_hull_meV_per_atom": 389, "magnetic_order": "none"}, "notes_on_the_results": {"notes": ["The remaining notes are on the crystal's structure and ground state.", "Its volume ends 5% smaller than in the measured structure from which it began. The calculation leaves out thermal and zero-point expansion."]}, "run_times": {"this_property": ["r²SCAN+rVV10 single point with band energies, 6 runs (52 atoms, 16 k-points): from 21 s (bands at 184 k-points) to 84 s (bands at 320 k-points) on 16 vCPUs, summing to 4.6 min.", "BoltzTraP2, band interpolation and Boltzmann transport (52 atoms, 7 bands, 569 irreducible k-points): 21 s on 4 vCPUs (AMD EPYC).", "Together these used 74 vCPU-minutes."]}}